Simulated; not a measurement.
{"formula": "Y(BH4)3", "space_group": "Fm-3c", "property": "point defect", "of": {"defect": "B vacancy"}, "method": {"name": "HSE06 supercell at one k-point, with the atoms held where r²SCAN left them after a search in PBEsol, and corrected for its size", "program": "VASP 6.6.1, with our DFT code for the band gap and the permittivities, and pydefect 0.10.1 for the correction"}, "notes": ["At a charge of −1 or above, the vacancy's holes can bond the anions around it in many ways. So further starting structures brought those anions together, or moved one towards the empty site. The most promising new structures, if any, were also relaxed in r²SCAN, and count where it finds them clearly lower. A still lower one isn't ruled out.", "Only the nearest neighbours are listed, so longer bonds may be left out.", "The remaining notes are on the crystal's structure and ground state.", "The gap in r²SCAN is typically 20 to 30% too narrow, by our tests."], "caution": "Some of these results are doubtful; see the notes after them.", "values": {"host_band_gap_eV": 5.89, "stable_charges": [1, 0, -1], "transition_levels": [{"charges": "+1/0", "above_valence_band_eV": 4.9, "below_conduction_band_eV": 0.99}, {"charges": "0/-1", "above_valence_band_eV": 5.03, "below_conduction_band_eV": 0.86}]}, "structure": {"cell": {"a": 10.993}, "sites": [["Y", "8b", 0, 0, 0], ["B", "24c", 0.25, 0, 0], ["H", "96i", 0, 0.0927, 0.1886]], "relaxed_in": "r²SCAN", "starting_structure": "a calculated one from the Open Quantum Materials Database"}, "ground_state": {"method": "r²SCAN", "program": "our DFT code", "energy_above_hull_meV_per_atom": 0, "magnetic_order": "none"}, "notes_on_the_results": {"notes": ["Charges from +1 to −3 were calculated, in a supercell of 128 atoms whose images lie 11.0 Å apart. There, at one mean-value k-point, away from Γ, VASP relaxed 25 defect structures with PBEsol, and then, with r²SCAN, the best at each charge that the defect held. A relaxation stops, often at its first step in the second functional, once it is predicted to gain under 4 meV more in the first or 8 meV in the second, and that gain is counted. One that runs out of steps may have up to 50 meV left. The size correction (after Kumagai and Oba) uses a static permittivity of 5.0.", "VASP then ran HSE06 on three of the defect's structures and on the perfect cell, with the atoms held. Those are the states that were stable in r²SCAN or might become so, and the hybrid hasn't tested any other charge. The valence-band top is the perfect cell's highest level, moved by r²SCAN's step from its k-point to the true top, and the gap of 5.9 eV is HSE06's by our DFT code.", "As the Fermi level rises through the gap, the defect's charge goes from +1 to 0, then −1. (+1/0) lies 4.90 eV above the valence-band top and 0.99 eV below the conduction-band bottom. (0/−1) lies 5.03 eV above the valence-band top and 0.86 eV below the conduction-band bottom.", "Counting from the valence-band top, the study from r²SCAN's energies, in the same gap, has (+1/0) at 4.77 eV; (0/−1) at 5.02 eV.", "At a charge of −1, one H atom nearby moves 1.5 Å away from the site, and then has 1 H at 0.77 Å, while 2 other H atoms move 1.4 to 1.5 Å. At a charge of 0, with one unpaired electron and 71% of the atoms' spin on two Y, one H atom nearby moves 1.9 Å, into the empty site, and then has 1 H at 0.78 Å, while one other H atom moves 1.8 Å, and 4 atoms have between them formed 2 H–H bonds of 0.79 Å. At a charge of +1, one H atom nearby moves 1.9 Å, into the empty site, and then has 1 H at 0.75 Å, while one other H atom moves 1.9 Å, and 4 atoms have between them formed 2 H–H bonds of 0.75 Å.", "The charge 0 is stable by only 0.06 eV, which is within this method's error, so it may not be stable at all. HSE06 often makes so wide a gap too narrow, by a few tenths of an eV or, in the widest, by over 2 eV, so levels may lie further from one edge or both than is given, and one just inside the true gap may be missed."], "on_the_method": {"known_error": "This sort of defect wasn't checked systematically, but donors' levels deeper than 0.1 eV were 0.3 eV from measured ones on average, and anion vacancies' 0.5 eV."}}, "run_times": {"this_property": ["Our DFT code, r²SCAN single point (32 atoms, 3×3×3 k-mesh): 4 s on 4 vCPUs (AMD EPYC).", "Our DFT code, HSE06 single point (32 atoms, 16 k-points): 14 s on 16 vCPUs (Intel Xeon).", "Our DFT code, r²SCAN single point with band energies (32 atoms, 4×4×4 k-mesh, bands at 4 k-points): 4 s on 4 vCPUs (AMD EPYC).", "Our DFT code, r²SCAN DFPT Γ-point phonons, permittivity and Born charges with their ground state (32 atoms, 3×3×3 k-mesh, further k-points of its own for the field's response): 15 s on 16 vCPUs (AMD EPYC).", "pydefect, finite-size charge corrections, 28 runs: 2 to 5 s each on 4 vCPUs, summing to 70 s.", "Its runs, timed or not, include those on the perfect crystal, and the semilocal search for the defect's structures."]}}